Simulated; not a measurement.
{"material": "amorphous Si₅₃Al₄₇ oxynitride with 50% N", "nominal_atomic_percent": {"Al": 19.49, "N": 29.27, "O": 29.27, "Si": 21.97}, "how_its_cells_were_made": "The learned potential PET-MAD-S 1.6 cooled 6 melts of about 99 atoms (starting temperature 3600 to 4100 K) at 79 to 90 K/ps, with its pressure corrected to DFT's, to 45% of their starting temperature, and then to 300 K in a few ps. VASP, in r²SCAN+rVV10 without spin, then relaxed each glass's atoms and volume at 0 K. Springs kept the hot anions from pairing. So fast a quench leaves more disorder than a real glass has, and the composition may really crystallise or unmix.", "cell": "Number 6 of 6. One cell's values scatter about the glass's.", "atoms_in_the_cell": {"Al": 19, "N": 29, "O": 29, "Si": 22}, "structure": {"method": "A learned potential's quench, last relaxed in r²SCAN+rVV10 by our DFT code.", "cubic_cell_side_angstrom": 10.331, "positions_angstrom": {"Al": [[10.11, 6.1, 3.95], [4.51, 0.59, 7.95], [6.26, 7.39, 6.63], [0.32, 3.64, 2.21], [7.03, 1.57, 7.35], [3.71, 5.71, 7.38], [0.59, 8.22, 6.32], [8.88, 3.16, 6.49], [5.96, 9.65, 2.59], [3.61, 8.42, 5.43], [5.91, 10.31, 5.53], [8.98, 0.82, 2.92], [9.1, 0.06, 6.87], [3.29, 3.13, 1.45], [4.07, 1.78, 4.85], [3.0, 3.45, 8.43], [4.34, 8.13, 8.34], [0.24, 9.25, 8.88], [1.25, 1.43, 8.13]], "N": [[1.78, 8.96, 5.06], [9.49, 4.45, 3.37], [3.74, 8.24, 3.56], [4.56, 3.53, 5.04], [9.77, 4.17, 0.61], [3.61, 6.39, 1.46], [6.07, 7.83, 2.2], [8.02, 9.41, 2.94], [10.28, 1.7, 1.71], [8.82, 9.38, 8.4], [1.24, 6.85, 3.0], [2.22, 1.56, 4.68], [5.38, 0.67, 3.89], [6.05, 0.72, 1.37], [3.53, 6.68, 9.11], [2.0, 4.22, 2.18], [5.18, 1.62, 6.59], [1.29, 10.09, 10.17], [3.08, 1.54, 8.69], [1.91, 5.26, 7.83], [2.83, 1.35, 1.1], [1.46, 9.81, 2.7], [4.54, 4.17, 7.7], [1.1, 6.32, 0.24], [6.39, 0.51, 8.84], [4.92, 3.18, 2.44], [9.57, 4.68, 7.12], [4.39, 7.19, 6.59], [1.16, 7.9, 8.06]], "O": [[8.81, 6.85, 1.33], [10.01, 0.46, 4.29], [8.63, 7.04, 4.04], [3.41, 4.14, 10.18], [7.65, 2.22, 2.99], [8.24, 1.79, 0.04], [7.32, 4.33, 1.46], [4.8, 5.84, 3.7], [7.45, 8.85, 0.26], [0.43, 6.56, 5.68], [3.91, 9.62, 9.22], [8.79, 1.76, 7.54], [4.43, 9.68, 6.44], [9.15, 6.38, 9.18], [1.48, 4.41, 5.29], [6.84, 4.44, 4.0], [7.49, 0.4, 6.07], [0.57, 0.05, 7.3], [1.76, 2.73, 7.06], [10.06, 2.56, 5.39], [5.7, 5.56, 10.26], [5.91, 2.86, 10.08], [0.4, 2.29, 9.33], [7.65, 4.38, 9.02], [6.69, 8.5, 5.25], [6.16, 8.3, 8.25], [7.39, 6.22, 7.09], [7.04, 3.28, 6.58], [9.29, 8.87, 5.74]], "Si": [[7.31, 9.28, 9.03], [4.11, 5.67, 0.02], [8.23, 8.5, 4.5], [2.88, 0.44, 9.98], [6.65, 1.41, 10.29], [1.27, 0.17, 4.28], [1.3, 0.57, 1.39], [5.92, 1.82, 2.65], [9.68, 2.55, 0.16], [1.31, 2.79, 5.48], [7.95, 4.0, 2.93], [2.02, 8.32, 3.36], [1.97, 5.89, 1.77], [1.75, 6.61, 8.97], [9.74, 5.86, 0.29], [6.68, 4.28, 10.3], [7.7, 8.02, 1.65], [8.41, 5.47, 8.06], [5.35, 3.35, 6.51], [5.22, 4.3, 3.74], [4.63, 7.07, 2.67], [0.75, 5.19, 6.57]]}}, "density": {"method": "The volume that VASP's r²SCAN+rVV10 gave after the learned potential's quench.", "known_error": "It was 4% from the measured density (root mean square) in 45 oxide glasses and dense films.", "g_per_cm3": 3.01}, "thermal_conductivity": {"method": "Calculated by the harmonic theory of Allen and Feldman, in r²SCAN+rVV10 without spin, by our plane-wave PAW DFT code. That relaxed the cell's atoms again at its volume, to 0.003 eV/Å, and found its force constants by perturbation theory, at 500 eV and Γ. They were interpolated to 4×4×4 wavevectors, with the long-ranged forces of the Born charges. A mode's diffusivity sums its couplings to the others by the heat flux, and we gave that sum's delta function a Gaussian's standard deviation of 1.7 meV, which is four spacings of the lower half of the modes. The modes have Bose–Einstein statistics, and the structure is frozen at every temperature. Anharmonicity, the long free paths of sound waves, any electrons' heat and a film's interfaces are left out.", "known_error": "It usually reads low, and it failed its check on films. For about 55 bulk oxide glasses at room temperature, it gave a median 0.8 of the measured value, and 0.65 to 1.1 for eight in ten. About a quarter of those were measured as diffusivities, which we multiplied by our own heat capacities. For 19 oxide and nitride films the median was 0.8 too, but that range was 0.5 to 1.6, and it predicted the changes between one laboratory's films no better than assuming none. In–Zn and In–Ga–Zn oxides read 0.45 to 0.75, and no oxide of Hf or Zr could be checked. Other temperatures are nearly unchecked, and the cold values can be much lower still, as Si₃N₄'s was at 100 K.", "cautions": ["Some of these results are doubtful; see the notes after them."], "at_300_k_w_per_m_k": 1.29, "along_x_y_and_z_at_300_k_w_per_m_k": [1.28, 1.32, 1.26], "by_temperature_w_per_m_k": {"100 K": 0.485, "150 K": 0.776, "200 K": 0.999, "250 K": 1.16, "300 K": 1.29, "400 K": 1.45, "500 K": 1.55, "600 K": 1.62}, "notes_on_the_results": {"cautions": ["In this cell, halving or doubling the Gaussian changes the value at 100 K by 12%."]}}, "dielectric_response": {"method": "Perturbation theory in r²SCAN+rVV10 by our DFT code, on a shifted 2×2×2 mesh, with the ions' part from the harmonic modes at Γ. One soft mode can dominate that part in a cell.", "known_error": "These weren't themselves checked against measurements. In 356 oxide cells both constants were a median 2% above those of a method in VASP, whose static constant erred by about 25% against measured oxides. That one was 1.6 to 1.8 times too high for five of nine films with much La or Zr, and only 0.4 to 0.6 of the four highest measured constants, those of Nb₂O₅, SrTa₂O₆, LaLuO₃ and a bismuth borate.", "electronic_dielectric_constant": 3.39, "static_dielectric_constant": 7.88, "mean_born_charges_e": {"Al": 2.76, "N": -2.29, "O": -1.96, "Si": 3.23}}, "run_times": ["r²SCAN+rVV10 relaxation, perturbation theory with a field and Allen–Feldman sums in our DFT code (99 atoms): 350 s on 16 vCPUs (AMD EPYC)."]}